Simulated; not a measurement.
{"what": "Modifying a surface, as before an etch: added HCl, on GaN(0001), with OH on three in four of the top Ga atoms and H₂O on the rest", "coverage": "4 HCl molecules in the cell, which is 3.8 per nm², or 1/3 for each (1×1) cell of the unreconstructed face", "series": "The coverage changes, through 1, 2, 4, 6 and 8 in the cell.", "method": "Plane-wave PAW DFT in our DFT code, with a smooth cutoff centred on 570 eV, a Γ-centred 2×2 mesh, a dipole correction, and Gaussian smearing of 0.02 eV, extrapolated to zero. Slabs and gases were relaxed in r²SCAN+rVV10. RPBE, rev-vdW-DF2 and HSE06 are single points on the r²SCAN+rVV10 structures and lattice, and of those only rev-vdW-DF2 has dispersion. The cell keeps the untreated lattice, so a modified layer can be strained. Energies have no zero-point, thermal or spin–orbit terms, and none is a barrier. Each slab's energy had a search for lower electronic states, spin-polarised ones included (a lighter one in HSE06). Each gas is the lowest of a few shapes, in each functional's own lowest spin, which needn't be the measured ground state.", "starting_surface": "Ga₄₈H₂₄N₄₈O₁₂, over 104.9 Å². The slab was cut from the bulk crystal, with 4 bilayers, and H on three in four of the back's N atoms, which fills its bands. The lowest 2 bilayers and those H are held. The top's arrangement is the lowest in DFT of several that annealing with the learned potential PET-MAD-S proposed. The slab is undoped, so the field of the crystal's spontaneous polarisation isn't screened by carriers.", "search": "Basin hopping with short anneals, on the learned potentials PET-MAD-XS and PET-MAD-S (1.6), which have no spin, tried 5,627 structures, with the added atoms on the surface, in its bonds and beneath it. From the lowest, 400 more were tried on another learned potential. The lowest structures at a neighbouring coverage (after a further search) and with other added elements were also tried here, first on a learned potential. The structure shown was missed by this coverage's own search, and found by a further search from a neighbouring coverage's lowest. The surface's own atoms could move, but none was added or lost. A structure didn't count if a molecule had come off (but for a hydride that hydrogen bonds hold), if two like added atoms had bonded, if one lay among the held atoms, or if it stood over 6 Å above the starting top. DFT calculated 28 of them and relaxed 25, with PET-MAD-S choosing the optimiser's steps. The lowest in this cell needn't be the real surface's form, nor one that it can reach.", "known_errors": "This surface's values haven't been checked against measurements. On elemental metals, r²SCAN+rVV10 overbound 14 measured adatoms by a mean 12% of their bonds (0.41 eV), and RPBE erred by 5%. Against nine measured enthalpies of reactions among main-group gases, the bare electronic energies were off by a mean 2% (0.16 eV) in r²SCAN+rVV10, 8% in RPBE, 5% in rev-vdW-DF2 and 2% in HSE06. Against four of tungsten's fluorides, which also lack spin–orbit coupling, r²SCAN+rVV10 overbound by a mean 7% (0.9 eV). Removal energies haven't been checked against measurements, and aren't etch rates. They can jump by several eV between coverages, with how well the hole heals. Of about 1,600 whose remaining atoms another calculation also reached, a fifth were over 10% lower with the rest in its lowest known form. RPBE's removal energies can be far below the others'. In one test each on Si, TiN and HfO₂, relaxing the slabs in RPBE at its own volume raised them by 1, 5 and 19% (up to 0.65 eV), which closed under a fifth of that difference. A second search, twice as hard and from another seed, ended over 0.05 eV a cell above or below the first in 3 of 78 plain overlayers, and in 33 of 76 rebuilt layers. Those 33 differed by a median 3% of the mean reaction energy (0.04 eV), and four by over 10%. On the same structures and one k-point, VASP differed from our DFT code by a mean 0.7% in both 173 reaction energies (0.01 eV) and 100 removal energies (0.03 eV). Lower structures can still have been missed. A rebuilt layer's shift of levels depends on the structure that its search ended in, which all the methods share. In 76 such layers a second search moved it by a mean 22% (0.24 eV) in r²SCAN+rVV10, and by up to 2 eV, with a change of sign. It moved 78 plain overlayers' shifts by a mean 4%, and seven of those by 0.05 to 0.5 eV.", "lowest_structure_in_r²SCAN+rVV10": "Back bonds broken in the cell: 7. Added atoms that lie beneath a neighbour, other than H on N, O or a halogen: 0. Atoms other than H, N, O, S and halogens that lie over 1.2 Å from the starting places that they best match: 2 Ga (up to 4.9 Å; 2 lifted by over 1.5 Å, and at most 2.9). Still whole: 0 of the 4 HCl. New bonds to the starting surface's terminal groups aren't counted, though those can take part. The starting surface had 1 H₂O more. Formed, and still on the surface: 1 NH₃ (1 bonded to an atom of the surface).", "reaction_energies_eV (negative is downhill)": [{"reaction": "HCl(g) → HCl(surface, split or whole)", "mean_from_the_starting_surface": {"r²SCAN+rVV10": -1.67, "RPBE": -1.17, "rev-vdW-DF2": -1.49, "HSE06": -1.49}, "methods_on_its_sign": "they agree", "mean_from_2_to_4_in_the_cell": {"r²SCAN+rVV10": -1.48, "RPBE": -0.76, "rev-vdW-DF2": -1.31, "HSE06": -1.18}}], "taking_off_an_atom": {"about": "The energy to take one atom of the surface into the gas, alone or with ligands from within 5 Å. PET-MAD-S ranked up to 12 unlike atoms that have enough within that reach, mostly with only their own and the nearest others, and DFT relaxed what the easiest of those left behind. That had no further search, so each value is an upper bound on its reaction's energy in this cell. A lone atom was taken from a modified site. Bonds and moves are net changes, since a like atom can drop into the hole. Only these products were tried.", "from_this_surface": [{"leaves_as": "GaCl₃(g)", "its_unpaired_electrons_in_r²SCAN+rVV10": 0, "energy_eV": {"RPBE": 2.46, "rev-vdW-DF2": 4.24, "HSE06": 3.8}, "methods_on_the_sign": "they agree", "bonds_cut": {"Ga–O": 3, "Ga–Cl": 1}, "net_bonds_gained_by_the_rest": {"Ga–O": 1}, "its_ligands": "It had 1 of its 3 ligands, and took 2 from other atoms.", "atoms_tried": 1}, {"leaves_as": "NH₃(g)", "its_unpaired_electrons_in_r²SCAN+rVV10": 0, "energy_eV": {"RPBE": 0.8, "rev-vdW-DF2": 1.3, "HSE06": 1.15}, "methods_on_the_sign": "they agree", "bonds_cut": {"Ga–N": 1}, "its_ligands": "It had 3 of its 3 ligands already.", "atoms_tried": 1, "largest_move_of_the_rest_Å": 1.05}]}, "the_modified_layer": {"about": "All in r²SCAN+rVV10, as means over each group. For the surface's own atoms, two numbers are the values before and after the modification. Bonds are judged by distance. A back bond joins two of the starting surface's atoms, other than H and terminal groups, and counts as broken once it's 25% longer or another atom has gone into it. ICOHP (more negative for a stronger covalent bond, and not a bond energy) and the bond order ICOBI come from our DFT code's own, still provisional projection, and compare only between bonds of the same elements. Bader's charges are left out where their basins are in doubt. Löwdin's depend on the projection, and show only trends. The starting surface already has atoms like the added ones, so which count as added, here and in the structure, goes only by matching their places, and differs from the net change. That also counts any contact that has only slipped across our limit for a bond, with hardly a move.", "added_atoms": [{"atoms": "3 Cl, bonded to 1 Ga", "height_over_those_Å": 1.95, "Bader_charge_e": -0.64, "Löwdin_charge_e": -0.32, "Cl–Ga": {"length_Å": 2.194, "range_Å": [2.12, 2.29], "ICOHP_eV": -6.71, "ICOBI": 0.84}}, {"atoms": "1 Cl, held by hydrogen bonds alone", "Bader_charge_e": -0.74, "Löwdin_charge_e": -0.53}, {"atoms": "4 H, bonded to 1 N", "height_over_those_Å": 0.5, "Bader_charge_e": 0.41, "Löwdin_charge_e": 0.33, "H–N": {"length_Å": 1.02, "ICOHP_eV": -8.92, "ICOBI": 0.84}}], "net_change_in_the_count_of_H_atoms, by_their_bonds_to_atoms_other_than_H": {"H on N": 7, "H on O": -3}, "lowest_and_highest_added_atom_over_the_starting_top_Å": [-2.57, 2.51], "mean_distance_to_the_nearest_like_added_atom_Å": {"H": 1.75, "Cl": 4.35}, "the_surface's_atoms": [{"atoms": "1 Ga, bonded to 1 Cl of the added atoms", "rise_Å": 0.1, "Bader_charge_e": [1.74, 1.69], "change_of_Löwdin_charge_e": -0.09, "back_bonds_an_atom": {"before": 3.0, "kept": 3.0}, "kept_back_bonds": {"to": "N", "length_Å": [1.944, 1.939], "ICOHP_eV": [-5.65, -5.43], "ICOBI": [0.656, 0.641]}}, {"atoms": "2 lifted Ga, bonded to 1 Cl of the added atoms", "rise_Å": 2.78, "Bader_charge_e": [1.74, 1.94], "change_of_Löwdin_charge_e": 0.11, "back_bonds_an_atom": {"before": 3.0, "kept": 0.5, "broken": 2.5}, "kept_back_bonds": {"to": "N", "length_Å": [1.945, 2.028], "ICOHP_eV": [-5.64, -4.37], "ICOBI": [0.657, 0.486]}}, {"atoms": "2 N, bonded to 1 H of the added atoms", "rise_Å": 0.0, "Bader_charge_e": [-1.66, -1.5], "change_of_Löwdin_charge_e": 0.04, "back_bonds_an_atom": {"before": 4.0, "kept": 3.0, "broken": 1.0}, "kept_back_bonds": {"to": "Ga", "length_Å": [1.942, 1.944], "ICOHP_eV": [-5.75, -5.63], "ICOBI": [0.673, 0.65]}}, {"atoms": "1 lifted N, bonded to 2 H of the added atoms", "rise_Å": 4.72, "Bader_charge_e": [-1.66, -1.16], "change_of_Löwdin_charge_e": 0.16, "back_bonds_an_atom": {"before": 4.0, "kept": 1.0, "broken": 3.0}, "kept_back_bonds": {"to": "Ga", "length_Å": [1.945, 2.028], "ICOHP_eV": [-5.64, -4.37], "ICOBI": [0.657, 0.486]}}], "broken_back_bonds_in_the_cell": 7, "held_by_hydrogen_bonds_alone": {"H₂O": 1, "Cl⁻": 1}}, "levels_eV": {"about": "The edges are the highest filled and lowest empty levels on the mesh, from the vacuum over the top face. The whole slab's are often states of its untreated back, so the upper half's take only levels with a third or more of their weight above about the starting slab's middle, and can jump by 1 eV or more as a level crosses that share. They are a thin slab's, which may be surface states, and aren't the bulk's ionisation energy or electron affinity.", "edges": {"r²SCAN+rVV10": {"before": {"whole_slab": [-6.54, -3.9], "upper_half": [-6.54, -3.06]}, "after": {"whole_slab": [-6.91, -4.19], "upper_half": [-6.91, -3.3]}}, "HSE06": {"before": {"whole_slab": [-7.14, -3.73], "upper_half": [-7.14, -2.93]}, "after": {"whole_slab": [-7.53, -4.02], "upper_half": [-7.53, -3.17]}}}, "rise_of_the_vacuum_level_over_the_held_atoms'_potential": {"RPBE": 0.33, "rev-vdW-DF2": 0.29}}, "other_structures": {"others_that_r²SCAN+rVV10_relaxed_to_within_0.01_to_0.2_eV_a_cell": 3, "some_with_other_sites_or_bonds (which needn't be the next lowest)": [{"r²SCAN+rVV10_energy_above_this_one_eV_a_cell": 0.33, "added_atoms": "4 Cl bonded to 1 Ga; 4 H bonded to 1 N. Broken bonds of the surface's own: 7."}, {"r²SCAN+rVV10_energy_above_this_one_eV_a_cell": 2.08, "added_atoms": "3 Cl bonded to 1 Ga; 2 H bonded to 1 N; 2 H bonded to 1 O; 1 Cl held by hydrogen bonds alone. Broken bonds of the surface's own: 3."}, {"r²SCAN+rVV10_energy_above_this_one_eV_a_cell": 2.25, "added_atoms": "3 Cl bonded to 1 Ga; 3 H bonded to 1 O; 1 Cl held by hydrogen bonds alone; 1 H bonded to 1 N. Broken bonds of the surface's own: 3."}]}, "structure": {"about": "Relaxed in r²SCAN+rVV10, in Cartesian Å, and without its 69 deepest atoms.", "cell": [[11.006, 0.0, 0.0], [-5.503, 9.531, 0.0], [0.0, 0.0, 31.0]], "added": ["H 6.01 0.21 16.25", "Cl 3.70 6.57 16.13", "Cl 8.03 2.13 15.92", "H 4.57 0.89 15.84", "Cl -3.63 9.35 13.62", "Cl -0.58 7.62 13.47", "H 0.10 7.85 11.17", "H -1.50 8.78 11.17"], "others": ["H 5.83 3.90 15.79", "H -0.48 2.87 15.56", "N 5.43 0.51 15.47", "O 5.33 3.42 15.13", "H -0.31 9.22 14.89", "O 0.01 3.03 14.74", "H 5.10 4.08 14.37", "Ga 6.40 1.87 14.33", "H -0.50 3.73 14.26", "Ga 3.75 6.39 14.02", "H 1.64 2.98 13.84", "H -0.66 1.73 13.80", "H 1.25 6.81 13.61", "H 4.54 8.84 13.54", "H -1.28 5.59 13.53", "H 8.05 3.68 13.51", "H 3.97 2.24 13.47", "H 8.31 0.69 13.42", "O 7.36 0.44 13.26", "O 4.70 5.07 13.25", "O 2.05 6.36 13.22", "O 2.34 3.07 13.18", "O 4.44 7.93 13.17", "O -1.36 4.68 13.17", "O 7.27 3.20 13.16", "O 9.91 1.13 13.16", "O 4.80 1.82 13.15", "Ga 1.81 0.07 11.47", "Ga 4.60 4.78 11.45", "Ga 1.86 3.20 11.44", "Ga 7.34 0.05 11.41", "Ga 10.08 1.57 11.38", "Ga -1.00 4.82 11.37", "Ga 1.86 6.31 11.35", "Ga 4.61 1.64 11.32", "Ga 7.36 3.13 11.31", "Ga 4.55 7.95 11.30", "H -4.05 7.28 11.09", "H 6.99 5.44 11.05", "N 0.89 4.77 10.79", "N 0.91 1.62 10.77", "N 1.03 7.95 10.74", "N 3.61 0.09 10.74", "N -1.82 3.15 10.72", "N 3.69 6.34 10.72", "N -4.61 8.05 10.72", "N 3.69 3.22 10.72", "N 3.64 9.53 10.71", "N 6.40 4.69 10.70", "N 6.42 1.58 10.69", "O -1.86 6.25 10.61", "Ga 0.91 4.76 8.82", "Ga 0.92 1.60 8.82", "Ga -1.84 6.34 8.80", "Ga 0.91 7.94 8.79", "Ga 3.67 3.19 8.79", "Ga -1.82 3.17 8.79", "Ga -1.84 9.52 8.79", "Ga 3.67 6.35 8.78", "Ga 9.16 0.00 8.77", "Ga -4.57 7.95 8.77", "Ga 6.43 4.77 8.77", "Ga 6.42 1.58 8.76"]}, "run_times": ["r²SCAN+rVV10 relaxation of the starting surface in our DFT code, with other functionals' single points (132 atoms): 542 s on 16 vCPUs (AMD EPYC).", "r²SCAN+rVV10 relaxations of a gas in our DFT code, with other functionals' single points, 3 runs (2 to 4 atoms): 56 to 291 s each on 8 vCPUs (AMD EPYC).", "relaxations with the treatment undone, on the learned potential PET-MAD-S (1.6): 20 s on 16 vCPUs (Intel Xeon 6975P-C).", "HSE06 single points in our DFT code, from r²SCAN+rVV10's states (132 atoms): 793 s on 32 vCPUs (AMD EPYC).", "basin hopping on the learned potentials PET-MAD-XS and PET-MAD-S (1.6), 5 runs (140 atoms): 2,467 to 3,479 s each on 16 vCPUs (AMD EPYC, Intel Xeon).", "random changes to structures, with no calculation, 2 runs: 9 s each on 4 vCPUs (Intel Xeon).", "relaxations with a learned potential, and not DFT, 6 runs (140 atoms): 2 to 41 s each on one shared H100.", "r²SCAN+rVV10 relaxations of a coverage's candidates in our DFT code, with other functionals' single points, 3 runs (140 atoms): 1,245 to 3,462 s each on 16 vCPUs (AMD EPYC, AMD EPYC 9755).", "r²SCAN+rVV10 relaxations of the surfaces that products leave behind, in our DFT code, with other functionals' single points (136 atoms): 1,531 s on 16 vCPUs (Intel Xeon 6975P-C).", "HSE06 single points in our DFT code, from r²SCAN+rVV10's states (140 atoms): 111 s on one H100."]}